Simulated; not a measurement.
{"formula": "CuS2F", "space_group": "C222_1", "property": "plasma frequency and Fermi velocity", "method": {"name": "r²SCAN+rVV10", "program": "The DFT code and BoltzTraP2 26.3.1", "known_error": "In our tests on 28 metals, its plasma frequencies missed the measured ones by 13% in the median and were mostly too high, most of all in the magnets Fe and FeSn, at 1.7 and 2.6 times the measured."}, "notes": ["BoltzTraP2 interpolated the bands from 275 irreducible k-points. The sums over the Fermi surface are at 300 K, without spin–orbit coupling. The plasma frequency is Drude's, unscreened. All electrons are taken to have one mean free path λ, which isn't calculated. Correlations that make electrons heavier are left out."], "caution": "The crystal's structure or ground state is in some doubt; see the notes after the results.", "values": {"plasma_frequency_eV": 2.09, "rms_fermi_velocity_1e5_m_per_s": 4.71, "resistivity_times_mean_free_path_1e-16_ohm_m2": 54.4, "lowest_plasma_frequency_eV": 1.62, "highest_plasma_frequency_eV": 2.52, "resistivity_times_mean_free_path_along_best_axis_1e-16_ohm_m2": 38.8, "resistivity_times_mean_free_path_along_worst_axis_1e-16_ohm_m2": 82.9}, "structure": {"cell": {"a": 7.384, "b": 6.614, "c": 5.152}, "sites": [["Cu", "4a", 0.1818, 0, 0], ["S", "8c", 0.1278, 0.3584, 0.7884], ["F", "4b", 0, 0.0987, 0.25]], "relaxed_in": "r²SCAN+rVV10", "starting_structure": "a calculated one from the Alexandria database"}, "ground_state": {"method": "r²SCAN+rVV10", "program": "dft", "energy_above_hull_meV_per_atom": 36, "magnetic_order": "none"}, "notes_on_the_results": {"notes": ["The plasma frequency is 2.52 eV along b, 2.02 along c and 1.62 along a, with a root mean square of 2.09. On their own k-mesh, these sums have 0.12 states per eV and atom at the Fermi level.", "The resistivity times λ is 38.8 × 10⁻¹⁶ Ω m² along b, 57.8 along c and 82.9 along a, with a harmonic mean of 54.4.", "The remaining notes are on the crystal's structure and ground state.", "The crystal's strongest bonds, judged by their lengths, formed layers before its relaxation, and now form a three-dimensional network."]}, "run_times": {"this_property": ["r²SCAN+rVV10 single point with band energies, 3 runs (8 atoms, 360 k-points): from 10 s (bands at 111 k-points) to 16 s (bands at 320 k-points) on 16 vCPUs (AMD EPYC), summing to 36 s.", "BoltzTraP2, band interpolation and Boltzmann transport, 2 runs (8 atoms, 3 bands): 2 s (111 irreducible k-points) and 2 s (275 irreducible k-points) on 4 vCPUs (AMD EPYC).", "Together these used 9.9 vCPU-minutes."]}}